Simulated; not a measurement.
{"formula": "BaCu2MnBr8", "space_group": "C2/m", "property": "magnetic ground state among collinear orders", "method": {"name": "r²SCAN+U+rVV10 (U = 3 eV on Cu and 1.7 eV on Mn)", "program": "dft", "known_error": "On oxides and halides with a U in our tests, it told rightly whether a magnet has a net moment or is an antiferromagnet in 158 of 184, missed measured ordered moments by 0.3 μB on average, and gave an order to 10 of 11 that really have none. Its competing phases and elements may have used any of our builds. Put on one zero, their energies agreed within 0.13 meV per atom in nine of ten, but about one magnetic run in fifty ended in another state."}, "notes": ["The moments are spins alone, and a site's is that within a sphere whose radius is about 0.4 of its atom's shortest bond.", "A label such as Br1 counts that element's sites, in the structure's order.", "In our tests on five chlorides and bromides, the gap in r²SCAN with a U was up to 1.5 eV too narrow.", "Where Cu is beyond divalent, the gap and the moments can be false: r²SCAN with a U gave both to LaCuO₃, whose films are paramagnetic metals (Wang et al., arXiv:2504.07369, 2025)."], "caution": "Some of these results are doubtful; see the notes after them.", "values": {"magnetic_order": "ferrimagnetic", "kind_of_order_is_decided_in_this_method": false, "net_moment_μB_per_formula_unit": 3.0, "magnetisation_T": 0.098, "site_moments_μB": {"Cu": -0.45, "Mn": 4.39, "Br1": -0.08, "Br2": -0.06, "Br3": -0.06}, "list_of_orders": [{"order": "parallel spins on Mn with Cu opposed", "energy_meV_per_magnetic_atom": 0}, {"order": "spins opposed in none of the Mn–Mn pairs at 6.27 Å and all at 9.42 Å", "energy_meV_per_magnetic_atom": 0.3}, {"order": "spins opposed in half of the Mn–Mn pairs at 6.27 Å and all at 9.42 Å", "energy_meV_per_magnetic_atom": 31}, {"order": "spins opposed in half of the Mn–Mn pairs at 6.27 Å and none at 9.42 Å", "energy_meV_per_magnetic_atom": 32}, {"order": "spins opposed in all of the Mn–Mn pairs at 6.27 Å and none at 9.42 Å", "energy_meV_per_magnetic_atom": 72}]}, "structure": {"cell": {"a": 9.962, "b": 7.631, "c": 9.419, "beta": 91.56}, "sites": [["Ba", "2a", 0, 0, 0], ["Cu", "4i", 0.3574, 0, 0.7269], ["Mn", "2c", 0, 0, 0.5], ["Br", "4i", 0.2586, 0, 0.4999], ["Br", "4i", 0.3211, 0, 0.9716], ["Br", "8j", -0.0004, 0.2367, 0.7108]], "relaxed_in": "r²SCAN+U+rVV10 (U = 3 eV on Cu and 1.7 eV on Mn)", "starting_structure": "a calculated one from the Alexandria database"}, "ground_state": {"method": "r²SCAN+U+rVV10", "program": "dft", "energy_above_hull_meV_per_atom": 104}, "notes_on_the_results": {"notes": ["By their coarse meshes of k-points, the list's energies can be several meV off.", "The magnetic order is undecided, since the lowest states are too close to rank with confidence. One of them has opposed spins and no net moment, and the values are for another.", "This is the lowest state found from eight collinear starts. The list's distances and energies, per Mn, are from rougher runs with fewer k-points, on the structure relaxed from parallel spins. With the full k-points, and relaxed only where that promised a gain, the best other state whose large spins aren't parallel lies 0.5 meV per Mn higher. The list leaves out further states, from +51 up.", "The electrons with a U may settle in several states, and this is the lowest that a search found in this cell."]}}